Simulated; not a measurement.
{"formula": "CaAgScF6", "space_group": "P4_2nm", "property": "second-order optical susceptibility", "method": {"name": "r²SCAN perturbation theory to third order, for the electrons at low frequency with the ions held", "program": "The DFT code, with our own scripts for the figures over directions", "known_error": "In our tests on 17 crystals with gaps over 1.5 eV in r²SCAN, a main entry was typically 15% from the one measured with infrared light and at worst 3 times it, in NaNO₂, and small entries were far rougher."}, "notes": ["The response has local fields but no excitons, and keeps r²SCAN's own gap, which is about 3.6 eV on its k-mesh, though a mesh can miss the band edges.", "d is half of χ⁽²⁾, in Voigt's notation with x, y and z along a, b and c. Symmetry, and Kleinman's at low frequency, gives the entries that aren't listed, and all change sign in the inverted crystal.", "A powder's d is Kurtz and Perry's root mean square over orientations, which ignores phase matching. The largest d is a size, without its sign.", "Miller's ratio is the powder's d over the cube of the mean linear susceptibility.", "The remaining notes are on the crystal's structure and ground state.", "r²SCAN puts Cu's and Ag's filled d levels too high, so such a compound's gap is typically 1 to 2 eV too narrow, and can close."], "values": {"powder_d_pm_per_V": 0.45, "largest_d_with_pump_and_harmonic_polarised_alike_pm_per_V": 0.54, "light_polarised_for_that_d": "at θ = 51° from z, at any φ", "d_pm_per_V": {"d31": -0.42, "d33": -0.22}, "refractive_indices_for_light_polarised": {"across c": 1.51, "along c": 1.538}, "miller_ratio_pm_per_V": 0.203}, "structure": {"cell": {"a": 5.17, "c": 10.36}, "sites": [["Ag", "2a", 0, 0, 0], ["Ca", "2a", 0, 0, 0.3291], ["Sc", "2a", 0, 0, 0.6652], ["F", "4c", 0.1759, 0.1759, 0.5127], ["F", "4c", 0.196, 0.196, 0.8029], ["F", "4c", 0.2245, 0.2245, 0.1786]], "relaxed_in": "r²SCAN", "starting_structure": "a calculated one from the Alexandria database"}, "ground_state": {"method": "r²SCAN", "program": "dft", "energy_above_hull_meV_per_atom": 41, "magnetic_order": "none"}, "run_times": {"this_property": ["r²SCAN DFPT Raman tensors and χ⁽²⁾ with their ground state (18 atoms, 18 k-points, 32-point k-mesh for the density and further k-points of its own for the field's response): 3.1 min on 16 vCPUs (Intel Xeon)."]}}